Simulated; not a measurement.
{"formula": "RbK2LaCl6", "space_group": "R3", "property": "band gap", "method": {"name": "HSE06, without phonons or spin–orbit coupling, but for the values that name the coupling", "program": "dft"}, "notes": ["HSE06's band edges were sought on its k-mesh, at points where the ground state's bands lie at or near their edges, and where its own levels pointed to a narrower gap. So a place that symmetry doesn't fix is usually taken from those bands, and is only rough.", "Coordinates of k are in the reciprocal axes of the conventional cell."], "values": {"band_gap_eV": 6.75, "gap_type": "indirect", "valence_top_at": "near k = (0.67, −0.33, 0.33)", "conduction_bottom_at": "Γ", "least_direct_gap_eV": 6.81, "least_direct_gap_at": "Γ", "band_gap_with_spin_orbit_eV": 6.67}, "structure": {"cell": {"a": 7.797, "c": 19.879}, "sites": [["Rb", "3a", 0, 0, 0], ["K", "3a", 0, 0, 0.2101], ["K", "3a", 0, 0, 0.7217], ["La", "3a", 0, 0, 0.5121], ["Cl", "9b", 0.0417, 0.3366, 0.1099], ["Cl", "9b", 0.0644, 0.6766, 0.2698]], "relaxed_in": "r²SCAN+rVV10", "starting_structure": "a calculated one from the Alexandria database"}, "ground_state": {"method": "r²SCAN+rVV10", "program": "dft", "energy_above_hull_meV_per_atom": 71, "band_gap_eV": 5.36, "magnetic_order": "none"}, "notes_on_the_results": {"notes": ["The gap with spin–orbit coupling is HSE06's, less the 0.08 eV that the coupling takes from the gap in r²SCAN on this structure."], "on_the_method": {"known_error": "In our tests on 19 halides to which it gave over 6 eV, HSE06 was 2 eV narrower than the measured gap on average."}}, "run_times": {"this_property": ["HSE06 single point with band energies (10 atoms, 16 k-points, bands at 3 k-points): 15 s on 16 vCPUs (Intel Xeon).", "r²SCAN single point, 2 runs (10 atoms): 6 s (3×3×3 k-mesh) and 20 s (5×5×5 k-mesh) on 4 vCPUs (Intel Xeon).", "r²SCAN single point with band energies, 2 runs (10 atoms, 3×3×3 k-mesh): 30 s (bands at 38 k-points) and 31 s (bands at 48 k-points) on 4 vCPUs (Intel Xeon).", "r²SCAN+SOC single point with band energies (10 atoms, 3×3×3 k-mesh, with a search for the band edges over many further k-points): 35 s on 16 vCPUs (Intel Xeon).", "Together these used 19 vCPU-minutes.", "Of these, the runs added for a study of the band edges with spin–orbit coupling (methods run: r²SCAN, r²SCAN+SOC) used 15 vCPU-minutes.", "A calculation may also rest on runs that weren't added for it."]}}